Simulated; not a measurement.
{"formula": "Ag2ScGaSe4", "space_group": "I-4", "property": "relaxed structure and formation energy", "method": {"name": "r²SCAN+rVV10", "program": "dft"}, "notes": ["A learned potential took the relaxation's first steps, and DFT finished it. No distortion of lower symmetry was looked for, except any that an order of spins or orbitals brings, so the crystal may be unstable against one.", "The hull is built from a list of measured and predicted phases of these elements, in the same method. Most of those were relaxed by a learned potential and then loosely by DFT, which in a few left the potential's cell as it was.", "In our tests the cohesive energies of 22 transition metals missed by 0.4 eV per atom on average, and a compound carries its elements' errors in proportion.", "A label such as Ag1 counts that element's sites, in the structure's order.", "Our list of phases has no other structure of this formula, so none was compared.", "r²SCAN+rVV10 puts Cu's and Ag's filled d levels too high, so such a compound's gap is typically 0.6 to 1.1 eV too narrow, and can close."], "structure": {"cell": {"a": 5.967, "c": 11.615}, "sites": [["Ag", "2a", 0, 0, 0], ["Ag", "2c", 0, 0.5, 0.25], ["Sc", "2b", 0, 0, 0.5], ["Ga", "2d", 0, 0.5, 0.75], ["Se", "8g", 0.2278, 0.263, 0.63]], "relaxed_in": "r²SCAN+rVV10", "before_relaxation": {"source": "a calculated one from the Alexandria database", "space_group": "I-4", "cell": {"a": 6.049, "c": 11.773}, "sites": [["Ag", "2a", 0, 0, 0], ["Ag", "2c", 0, 0.5, 0.25], ["Sc", "2b", 0, 0, 0.5], ["Ga", "2d", 0, 0.5, 0.75], ["Se", "8g", 0.2276, 0.2617, 0.6294]]}}, "values": {"formation_energy_eV_per_atom": -0.799, "energy_above_hull_meV_per_atom": 101, "cohesive_energy_eV_per_atom": 3.85, "band_gap_eV": 1.8, "gap_is_direct": false, "least_direct_gap_eV": 1.9, "density_g_per_cm3": 5.19, "volume_Å3_per_atom": 25.84, "magnetic_order": "none", "dimensions_of_bonding": 3, "is_polar": false, "nearest_neighbours_Å": {"Ga–Se": 2.41, "Sc–Se": 2.57, "Ag–Se": 2.63}, "neighbours": {"Ag1": "4 Se at 2.63 Å [AgSe₄ tetrahedron]", "Ag2": "4 Se at 2.65 Å [AgSe₄ tetrahedron, angles 106 to 117°]", "Sc": "4 Se at 2.57 Å [ScSe₄ tetrahedron]", "Ga": "4 Se at 2.41 Å [GaSe₄ tetrahedron]", "Se": "1 Ga at 2.41 Å, 1 Sc at 2.57 Å and 2 Ag at 2.63 and 2.65 Å"}, "lowest_mixture_of_other_formulas": [{"formula": "AgGaSe2", "space_group": "I-42d", "share_of_atoms": 0.5, "formation_energy_eV_per_atom": -0.515, "structure_is_from": "the Materials Project"}, {"formula": "AgScSe2", "space_group": "P-3m1", "share_of_atoms": 0.5, "formation_energy_eV_per_atom": -1.285, "structure_is_from": "the Materials Project"}], "energy_above_that_mixture_meV_per_atom": 101}, "notes_on_the_results": {"notes": ["Through its 4 Se, each Ag shares corners with 4 Ag (Ag–Se–Ag 104°), 4 Sc and 4 Ga. Through its 4 Se, Sc shares corners with 8 Ag and 4 Ga. Through its 4 Se, Ga shares corners with 8 Ag and 4 Sc.", "The formation energy is relative to fcc Ag, hcp Sc (ferromagnetic in r²SCAN+rVV10, unlike the real metal; the moments lower that metal by about 40 meV per Sc atom), α-Ga and trigonal Se.", "No moments survive from a start with parallel spins.", "The band gap is indirect, from a point near k = (0.33, 0.05, 0) to the zone-boundary point k = (0, 0, 1). The least direct gap lies at Γ. Here k is in the reciprocal axes of the conventional cell."], "on_the_method": {"known_error": "On compounds with a large volume per atom in our tests, it missed measured formation enthalpies by 0.06 eV per atom and volumes by 1.7% on average. Its competing phases and elements may have used any of our builds. Put on one zero, their energies agreed within 0.13 meV per atom in nine of ten, but about one magnetic run in fifty ended in another state."}}, "run_times": {"relaxation_and_ground_state": ["The learned potential PET-MAD, first guess at the structure, which DFT may not use (8 atoms): 13 s on 4 vCPUs (AMD EPYC).", "r²SCAN+rVV10 single point, 2 runs (8 atoms): 15 s (200 k-points) and 16 s (4×4×4 k-mesh, spin-polarised) on 4 vCPUs (AMD EPYC).", "r²SCAN+rVV10 relaxation (8 atoms, 4×4×4 k-mesh, 5 steps): 15 s on 4 vCPUs (AMD EPYC).", "r²SCAN+rVV10 single point with band energies, 3 runs (8 atoms, 4×4×4 k-mesh): from 14 s (bands at 26 k-points) to 19 s (bands at 63 k-points) on 4 vCPUs (AMD EPYC), summing to 47 s.", "Together these used 7.1 vCPU-minutes."]}}